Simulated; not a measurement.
{"formula": "La3Ir2Pd2Si4", "space_group": "Immm", "property": "optical response and colour of a metal", "method": {"name": "r²SCAN", "program": "dft", "known_error": "In our tests on 21 metals, its reflectance near 633 nm missed the measured one by 4 percentage points in the median, but by 19 to 28 in copper, TiN and AuAl₂, and in an earlier test by 38 in VN."}, "notes": ["The spectrum is that of independent particles, without local fields or spin–orbit coupling. The free electrons' damping isn't calculated, but taken as 0.1 eV. The transitions between bands are smeared by 0.1 eV, and their lifetimes, which would smooth peaks and dips, are left out.", "A reflectance is a flat surface's at normal incidence, and the colour is that of its mirror reflection in daylight. They and ε are means over polarisations. The film is free-standing and has that mean ε, and the sunlight is AM1.5G. The sphere is far smaller than the wavelength, and a value for a range is a mean over photon energy. The dip is the lowest clear local minimum from 390 to 750 nm, and its place is only rough.", "r²SCAN misplaces the f levels of La, so the transitions from or to them are unreliable.", "The lowest plasmon is taken as the first energy at which ε₁ rises through zero with an ε₂ under 2, or under 5 if that zero is sharp. The strongest peak of energy loss can lie far higher. Over 8 eV ε₁ often grazes zero, so the plasmon can be many eV wide, and another zero could have counted. Its energy hasn't been tested against measurement."], "values": {"unscreened_plasma_energy_of_free_electrons_eV": 2.85, "least_unscreened_plasma_energy_over_polarisations_eV": 2.54, "polarisation_of_plasmon_and_onset": "along a", "lowest_plasmon_eV": 14.58, "interband_onset_eV": null, "reflectance_percent": {"450 nm": 41, "550 nm": 38, "633 nm": 46, "650 nm": 47}, "permittivity_at_633_nm": {"ε1": 2.7, "ε2": 13}, "dip_in_reflectance": {"wavelength_nm": 530, "reflectance_percent": 38}, "interband_ε2": {"0.5 eV": 44, "0.75 eV": 39, "1 eV": 29, "1.25 eV": 17, "1.5 eV": 16, "2 eV": 13, "3 eV": 11, "5 eV": 8.3}, "colour_CIELAB": {"L*": 70, "a*": 7, "b*": 0, "C*": 7}, "sunlight_absorbed_by_an_opaque_piece_percent": 50, "daylight_through_a_10_nm_film_percent": 37, "width_of_hyperbolic_range_eV": 0.0, "absorption_of_a_small_sphere_in_water_um2_per_um3": {"400 to 700 nm": 16, "700 to 1350 nm": 6.6}, "mean_interband_ε2_from_800_to_2500_nm": 27}, "structure": {"cell": {"a": 4.161, "b": 4.208, "c": 25.073}, "sites": [["La", "2a", 0, 0, 0], ["La", "4j", 0.5, 0, 0.3534], ["Ir", "4i", 0, 0, 0.2495], ["Pd", "4j", 0.5, 0, 0.1005], ["Si", "4i", 0, 0, 0.4523], ["Si", "4j", 0.5, 0, 0.2003]], "relaxed_in": "r²SCAN", "starting_structure": "a calculated one from the Open Quantum Materials Database"}, "ground_state": {"method": "r²SCAN", "program": "dft", "energy_above_hull_meV_per_atom": 0, "magnetic_order": "none"}, "notes_on_the_results": {"notes": ["The free electrons' plasma energy is 2.85 eV (3.3 along a, 2.5 along b and 2.7 along c). The plasmon is given for light polarised along a, where the crystal conducts best. That polarisation's ε₁ first rises through zero at 0.82 eV, but with an ε₂ of 19 that is too damped to count as a plasmon. The lowest zero that is sharp, or has little loss, is the plasmon at 14.58 eV.", "For light polarised along a, the ε₂ of the transitions between bands is already over 1 at 0.3 eV, the lowest energy that is looked at, so no onset is given. A clear window, in which it stays under 1 just above the plasmon, is looked for only where the plasmon lies under 5 eV.", "At 633 nm, by axis, ε is 8.0 + 14i along a, 2.9 + 18i along b and −2.8 + 8.2i along c. Depending on the polarisation, it reflects 42% along a, 49% along b and 48% along c, a contrast of 7 points.", "Between 0.5 and 5 eV, a small sphere of it in water absorbs with its most prominent peak at 2.12 eV, where its cross-section for each volume is 17 μm² per μm³ and ε is −0.51 + 6.7i for the polarisation that absorbs most. By 5 eV that cross-section has risen further, to 52. The sphere's plasmon needs ε₁ near −3.5 and a small ε₂.", "From 0.73 eV to 2.15 eV, ε₁ is negative for one polarisation and positive for another, and that is the widest of several such stretches. But to count as hyperbolic it has to be larger in size than ε₂ in both, and no such range is 0.05 eV wide. Within that stretch it comes nearest at 1.42 eV, where ε is 9.4 + 12i along a, 6.2 + 20i along b and −13 + 17i along c."]}, "run_times": {"this_property": ["r²SCAN single point with independent-particle optics (11 atoms, 288 k-points, 182 bands, k·p interpolation between the k-points): 3.4 min on 4 vCPUs (AMD EPYC)."]}}